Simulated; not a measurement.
{"formula": "Cs3Li2Br3Cl2", "space_group": "I4/mmm", "property": "refractive index and optical absorption", "method": {"name": "r²SCAN+rVV10 by independent particles, moved to HSE06's gap, without excitons, local fields, phonons or spin–orbit coupling", "program": "dft", "known_error": "In our tests on 54 crystals with direct gaps over 1.2 eV, it missed the refractive index measured below the gap by 3% on average, while Abbe numbers were about a quarter too high, and absorption near the edge was often only half the measured."}, "notes": ["The onsets rest on HSE06's gap, which is too narrow in such halides, and leave out excitons, which lower a real edge and so take back part of that error. In our tests on five, that gap lay from 1.5 eV under the measured edge of absorption to 0.3 above it.", "The remaining notes are on the crystal's structure and ground state.", "The gap of a halide in r²SCAN+rVV10 is typically 25 to 35% too narrow, by our tests."], "caution": "Some of these results are doubtful; see the notes after them.", "values": {"refractive_index_at_long_wavelengths": 1.66, "electronic_permittivity": 2.76, "refractive_index_at_589_nm": 1.69, "refractive_index_at_589_nm_by_polarisation": {"across c": 1.69, "along c": 1.68}, "birefringence_at_long_wavelengths": 0.008, "birefringence_at_589_nm": 0.008, "abbe_number": 42, "onset_of_direct_absorption_at_1_per_μm_eV": 5.86, "onset_above_band_gap_eV": 0.11, "onset_of_direct_absorption_at_10_per_μm_eV": 6.48, "direct_absorption_at_589_nm_per_μm": 0, "efficiency_of_an_ideal_solar_cell_0.5_μm_thick_by_direct_absorption_percent": 0.0}, "structure": {"cell": {"a": 4.998, "c": 26.734}, "sites": [["Cs", "2a", 0, 0, 0], ["Cs", "4e", 0, 0, 0.3592], ["Li", "4e", 0, 0, 0.2246], ["Br", "2b", 0, 0, 0.5], ["Br", "4e", 0, 0, 0.1313], ["Cl", "4d", 0, 0.5, 0.25]], "relaxed_in": "r²SCAN+rVV10", "starting_structure": "a calculated one from the Alexandria database"}, "ground_state": {"method": "r²SCAN+rVV10", "program": "dft", "energy_above_hull_meV_per_atom": 36, "magnetic_order": "none"}, "notes_on_the_results": {"notes": ["Every transition is moved up by 0.65 eV, which makes the least direct gap 5.75 eV, as in HSE06. That is also its band gap.", "The transition across r²SCAN+rVV10's least direct gap, at Γ, is allowed: its Kane energy 2|p|²/m is 1.88 eV, as a mean over polarisations (2.8 across c and 0.00 along c). That is summed over the 2 transitions within about 0.03 eV of the lowest.", "Some polarisation reaches 1 per μm at 5.81 eV, and at 6.05 eV all of them do, a spread of 0.24 eV. By axis, it is first reached at 5.81 eV across c and 6.05 eV along c.", "Up to 13 eV, the mean ε₂, smoothed by 0.1 eV, has peaks of 3.6 at 9.3 eV and 3.4 at 10.0 eV.", "Spin–orbit coupling, which is left out, narrows the least direct gap by 0.19 eV, and may move the onsets by as much."]}, "run_times": {"this_property": ["HSE06 single point with band energies (10 atoms, 25 k-points, bands at 4 k-points): 20 s on 16 vCPUs (Intel Xeon).", "r²SCAN+rVV10 single point with independent-particle optics (10 atoms, 64 k-points, 92 bands, k·p interpolation between the k-points): 44 s on 4 vCPUs (Intel Xeon).", "r²SCAN+rVV10 single point with independent-particle optics (10 atoms, 64 k-points, 1 k-point for the optics, 32 empty bands): 34 s on 4 vCPUs (Intel Xeon).", "Together these used 11 vCPU-minutes."]}}